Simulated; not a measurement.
{"material": "amorphous SiO₂/largely crystalline HfO₂ with an oxide layer of 50% La and 50% U", "family": "dipole layers between amorphous silica and largely crystalline hafnia", "design": {"dopant": "U", "codopant": "La", "share": 50}, "added_cations_1e14_per_cm2": {"La": 3.63, "U": 3.63}, "method": "Learned potentials made this structure. NEP89 quenched the two films, and PET-MAD relaxed them, and then, with every mass set to 25 u, melted the middle of the stack at 5000 K, held it at 3200 K for 4.5 ps, cooled it to 1400 K in 9 ps and then to 100 K, and relaxed it. r²SCAN at 500 eV (PAW, Γ point, dipole correction) then relaxed it for up to 12 steps, towards 0.12 eV/Å. Atoms tagged 0 stayed where the potentials put them, and those tagged 2 moved as one body. The undoped stacks' and crystalline oxides' values were calculated beforehand in the DFT code, with the same PAW files. A threshold shift is the vacuum step of a blank, which is the same stack with a layer of HfO₂, less this stack's.", "check_against_measurements": "This method missed its check: for six elements, differences between mean shifts were 0.32 V off, where 0.25 was allowed and predicting no change gives 0.44. That supports a large change's direction, and not its size. The other quantities are unchecked. No measured shift was compared for U.", "limits": "There is no silicon channel, gate metal or fixed charge, and the layer was put at the interface by hand. The potentials have no explicit long-range electrostatics. PET-MAD's energies favour large dipoles more than r²SCAN's do, so it probably exaggerates differences between layers. The slab's free faces can set its gap. The melt's height is fixed by an assumed volume for each oxide, which the added thickness mostly repeats.", "note": "This is one small glass. Its step scatters from glass to glass by 0.6 to 1.2 V, depending on the layer, so only the mean of many is a prediction. A state's shares are as the DFT code divides it among the atoms, and another division would give other shares.", "zero_of_the_shifts": "The blank only adds HfO₂ to HfO₂, which should shift nothing, yet its vacuum step lies 0.26 ± 0.05 V from that of the stack with no layer, for an unknown cause. So the zero of these shifts is unsure by about that much, and those from the blank were mostly more negative than the measured ones.", "threshold_shift_of_all_cells_V": {"mean": -0.339, "standard_error": 0.064, "cells": 125, "mean_from_the_stack_with_no_layer": -0.081}, "r2SCAN": {"vacuum_step_hafnia_less_silica_eV": -1.349, "slab_gap_eV": 1.521, "highest_filled_state_shares": {"Si": 0.0, "O": 0.94, "Hf": 0.04, "U": 0.01, "La": 0.01}, "lowest_empty_state_shares": {"Si": 0.0, "O": 0.12, "Hf": 0.01, "U": 0.87, "La": 0.0}, "threshold_shift_V": -0.177, "largest_force_left_eV_per_angstrom": 0.106, "dopants": {"La": {"effective_coordination_number": 5.18, "oxygen_bond_angstrom": 2.437, "share_of_its_oxygens_on_Si": 0.15, "share_of_its_oxygens_on_Hf": 0.7}, "U": {"effective_coordination_number": 4.77, "oxygen_bond_angstrom": 2.032, "share_of_its_oxygens_on_Si": 0.17, "share_of_its_oxygens_on_Hf": 0.61}}, "Si_O_Si_bridges": 45, "oxygens_on_one_Si": 6, "O_O_bonds": 0}, "structure_from_the_learned_potentials": {"cell_angstrom": [10.5, 10.5, 30.0], "elements": "Si Si O O Si O Si O Si Si O O O O O O Si O O Si O O Si O O O O O Si O O O O Si O O Si Si O O Si O Si Si O O Si Si O O O O O O Si O O O O O O O Si O O Si O Si Si O O Si O O O Hf Hf O Hf Hf O Hf Hf O O O O O O Hf O O O O O O O O O Hf Hf O O O Hf Hf O O O Hf O O O O Hf O Hf O O Hf Hf O Hf Hf Hf Hf O O O O O Hf O Hf O O O O O Hf O O O Hf O O U O La O La O O O O O U O U O U O La O O O O O O La", "tags": "10101111000111100010000110110000000110011110001110101001110001100001000111221222111212212211122122212112111212222121112212112121112222112121112211111111111111111111111111", "positions_angstrom": [[0.703, 4.088, 11.713], [3.743, 7.962, 6.15], [9.178, 7.607, 12.648], [6.683, 7.696, 8.045], [9.304, 6.234, 11.735], [1.199, 7.807, 9.481], [6.709, 0.34, 12.058], [2.714, 5.626, 9.213], [7.82, 4.75, 7.203], [2.595, 2.684, 7.479], [5.491, 1.182, 6.316], [2.532, 9.89, 12.181], [4.097, 6.024, 12.005], [4.098, 0.661, 10.582], [4.46, 8.503, 11.311], [7.615, 5.301, 8.721], [2.109, 6.927, 8.459], [10.08, 1.79, 8.316], [6.165, 6.725, 10.471], [6.416, 6.373, 8.929], [4.412, 10.348, 8.278], [3.906, 3.559, 7.798], [4.159, 0.345, 6.742], [7.846, 9.796, 12.586], [6.141, 7.332, 13.054], [9.396, 4.462, 7.039], [4.704, 3.652, 12.972], [6.424, 10.284, 10.515], [6.806, 7.455, 6.433], [1.114, 6.364, 7.327], [6.284, 1.548, 8.813], [2.072, 2.208, 8.915], [2.573, 7.153, 5.298], [4.028, 4.717, 8.919], [5.128, 5.672, 8.266], [0.223, 3.486, 10.276], [10.068, 7.994, 9.554], [6.64, 1.864, 7.247], [7.368, 5.939, 6.177], [2.314, 3.974, 11.882], [1.229, 0.344, 12.27], [0.312, 5.632, 11.918], [9.269, 9.162, 12.152], [9.496, 8.738, 6.505], [3.752, 9.564, 5.85], [1.523, 3.654, 6.806], [4.07, 10.003, 11.747], [0.611, 2.066, 9.586], [4.444, 4.051, 10.334], [0.493, 5.216, 5.11], [8.203, 5.188, 12.188], [6.892, 3.44, 6.97], [10.371, 3.25, 12.85], [9.544, 8.254, 8.066], [1.056, 6.641, 5.735], [9.319, 6.708, 10.175], [9.633, 9.2, 10.556], [0.796, 1.02, 10.839], [3.296, 7.754, 7.714], [2.926, 1.389, 6.589], [8.011, 1.134, 6.85], [10.483, 9.978, 12.838], [3.863, 4.444, 11.804], [10.473, 7.84, 5.553], [5.292, 7.533, 5.817], [9.605, 1.288, 6.822], [10.063, 10.273, 6.44], [5.314, 0.46, 9.507], [0.107, 3.94, 6.102], [7.954, 8.522, 5.963], [10.096, 2.412, 5.713], [5.25, 7.152, 11.749], [5.702, 2.557, 21.088], [9.114, 9.219, 20.121], [1.851, 4.073, 23.073], [8.571, 0.572, 24.455], [7.457, 10.24, 19.425], [4.569, 7.578, 22.88], [3.324, 0.574, 24.465], [5.985, 2.324, 23.354], [2.652, 4.535, 19.354], [7.196, 7.518, 14.74], [4.212, 1.167, 20.52], [9.822, 4.076, 22.869], [5.052, 4.337, 18.764], [9.82, 0.575, 22.873], [4.62, 2.327, 24.831], [3.421, 9.697, 20.784], [4.57, 0.578, 22.877], [0.738, 5.824, 23.355], [7.998, 0.301, 17.558], [1.383, 7.605, 15.401], [9.394, 1.25, 14.888], [9.819, 7.575, 22.87], [1.85, 7.576, 23.075], [0.64, 9.712, 16.922], [9.868, 2.327, 24.829], [7.428, 9.325, 24.879], [7.427, 5.82, 24.884], [3.388, 4.826, 17.531], [5.985, 9.324, 23.357], [6.434, 9.229, 21.21], [6.809, 8.334, 18.655], [2.177, 2.324, 24.89], [10.162, 7.474, 20.191], [10.317, 0.412, 20.692], [10.204, 4.158, 19.376], [2.178, 9.325, 24.889], [0.65, 5.917, 21.25], [3.322, 7.574, 24.466], [7.1, 0.574, 23.063], [4.57, 4.082, 22.879], [1.85, 0.574, 23.076], [3.221, 5.958, 21.329], [0.737, 2.324, 23.358], [8.525, 1.282, 20.235], [9.342, 10.27, 16.217], [3.811, 6.714, 17.207], [9.869, 9.32, 24.829], [8.574, 7.571, 24.456], [1.21, 4.047, 20.59], [7.426, 2.322, 24.878], [4.965, 8.272, 17.647], [6.684, 7.401, 20.468], [0.736, 9.323, 23.358], [2.196, 0.607, 17.634], [7.1, 4.074, 23.064], [3.085, 2.749, 21.05], [1.468, 5.49, 17.102], [5.84, 8.278, 15.932], [7.096, 7.572, 23.071], [3.322, 4.074, 24.466], [9.869, 5.822, 24.826], [8.573, 4.072, 24.454], [0.424, 2.308, 21.306], [1.696, 1.339, 13.473], [4.62, 5.825, 24.841], [5.205, 0.071, 12.819], [2.177, 5.825, 24.886], [4.422, 4.282, 20.658], [2.348, 3.502, 14.683], [5.975, 5.639, 21.247], [4.622, 9.327, 24.835], [5.983, 5.822, 23.362], [7.701, 3.7, 18.325], [4.373, 3.659, 16.281], [3.091, 7.824, 20.977], [9.643, 3.896, 15.395], [8.242, 3.692, 20.541], [10.036, 7.245, 18.148], [9.187, 5.146, 17.299], [0.825, 9.078, 21.282], [3.547, 1.668, 18.651], [1.05, 0.584, 19.23], [7.17, 1.838, 12.272], [1.738, 7.597, 19.253], [1.505, 7.618, 17.189], [0.992, 1.927, 16.615], [4.118, 2.368, 14.542], [5.687, 0.582, 19.208], [0.504, 2.574, 14.776], [3.283, 9.34, 17.582], [7.765, 3.572, 13.639], [7.629, 5.777, 15.445], [8.661, 8.736, 15.309], [4.687, 7.475, 19.684], [6.028, 2.159, 14.998], [8.438, 6.426, 20.295], [3.528, 1.092, 15.837], [5.984, 2.424, 17.59]]}, "structure_after_r2SCAN": {"cell_angstrom": [10.5, 10.5, 30.0], "elements": "Si Si O O Si O Si O Si Si O O O O O O Si O O Si O O Si O O O O O Si O O O O Si O O Si Si O O Si O Si Si O O Si Si O O O O O O Si O O O O O O O Si O O Si O Si Si O O Si O O O Hf Hf O Hf Hf O Hf Hf O O O O O O Hf O O O O O O O O O Hf Hf O O O Hf Hf O O O Hf O O O O Hf O Hf O O Hf Hf O Hf Hf Hf Hf O O O O O Hf O Hf O O O O O Hf O O O Hf O O U O La O La O O O O O U O U O U O La O O O O O O La", "tags": "10101111000111100010000110110000000110011110001110101001110001100001000111221222111212212211122122212112111212222121112212112121112222112121112211111111111111111111111111", "positions_angstrom": [[0.681, 4.09, 11.681], [3.743, 7.962, 6.15], [9.141, 7.599, 12.635], [6.683, 7.696, 8.045], [9.284, 6.23, 11.717], [1.203, 7.814, 9.48], [6.668, 0.294, 12.025], [2.712, 5.622, 9.212], [7.82, 4.75, 7.203], [2.595, 2.684, 7.479], [5.491, 1.182, 6.316], [2.501, 9.857, 12.103], [4.046, 6.032, 11.981], [4.108, 0.686, 10.576], [4.41, 8.486, 11.203], [7.615, 5.301, 8.721], [2.109, 6.927, 8.459], [10.08, 1.79, 8.316], [6.158, 6.706, 10.471], [6.416, 6.373, 8.929], [4.412, 10.348, 8.278], [3.906, 3.559, 7.798], [4.159, 0.345, 6.742], [7.829, 9.788, 12.571], [6.068, 7.374, 13.005], [9.396, 4.462, 7.039], [4.668, 3.668, 12.97], [6.41, 10.236, 10.483], [6.806, 7.455, 6.433], [1.114, 6.364, 7.327], [6.284, 1.548, 8.813], [2.072, 2.208, 8.915], [2.573, 7.153, 5.298], [4.028, 4.717, 8.919], [5.128, 5.672, 8.266], [0.219, 3.504, 10.237], [10.071, 7.987, 9.546], [6.64, 1.864, 7.247], [7.368, 5.939, 6.177], [2.289, 3.964, 11.858], [1.21, 0.31, 12.222], [0.284, 5.622, 11.939], [9.244, 9.15, 12.13], [9.496, 8.738, 6.505], [3.752, 9.564, 5.85], [1.523, 3.654, 6.806], [4.041, 9.974, 11.687], [0.606, 2.073, 9.57], [4.44, 4.044, 10.335], [0.493, 5.216, 5.11], [8.165, 5.202, 12.15], [6.892, 3.44, 6.97], [10.321, 3.218, 12.78], [9.544, 8.254, 8.066], [1.056, 6.641, 5.735], [9.332, 6.694, 10.16], [9.604, 9.189, 10.539], [0.762, 1.02, 10.818], [3.296, 7.754, 7.714], [2.926, 1.389, 6.589], [8.011, 1.134, 6.85], [10.473, 9.949, 12.813], [3.83, 4.453, 11.785], [10.473, 7.84, 5.553], [5.292, 7.533, 5.817], [9.605, 1.288, 6.822], [10.063, 10.273, 6.44], [5.315, 0.458, 9.496], [0.107, 3.94, 6.102], [7.954, 8.522, 5.963], [10.096, 2.412, 5.713], [5.197, 7.157, 11.697], [5.572, 2.611, 21.0], [9.02, 9.256, 19.997], [1.71, 4.123, 22.974], [8.43, 0.622, 24.356], [7.344, 10.257, 19.337], [4.428, 7.628, 22.78], [3.183, 0.624, 24.365], [5.844, 2.374, 23.255], [2.518, 4.585, 19.26], [7.145, 7.49, 14.664], [4.09, 1.187, 20.45], [9.68, 4.126, 22.77], [4.914, 4.32, 18.654], [9.679, 0.625, 22.773], [4.479, 2.377, 24.732], [3.332, 9.7, 20.722], [4.429, 0.628, 22.778], [0.596, 5.874, 23.255], [7.882, 0.312, 17.461], [1.29, 7.56, 15.263], [9.333, 1.197, 14.775], [9.678, 7.625, 22.77], [1.709, 7.626, 22.975], [0.56, 9.655, 16.803], [9.727, 2.377, 24.73], [7.287, 9.375, 24.779], [7.286, 5.87, 24.784], [3.256, 4.784, 17.433], [5.844, 9.374, 23.257], [6.325, 9.275, 21.11], [6.667, 8.351, 18.586], [2.036, 2.374, 24.791], [10.041, 7.511, 20.08], [10.199, 0.46, 20.593], [10.092, 4.206, 19.301], [2.037, 9.375, 24.79], [0.538, 5.992, 21.152], [3.181, 7.624, 24.367], [6.958, 0.624, 22.964], [4.429, 4.132, 22.78], [1.709, 0.624, 22.977], [3.084, 5.97, 21.271], [0.596, 2.374, 23.259], [8.412, 1.306, 20.128], [9.251, 10.261, 16.153], [3.699, 6.659, 17.116], [9.728, 9.37, 24.73], [8.433, 7.621, 24.356], [1.098, 4.102, 20.51], [7.286, 2.372, 24.778], [4.846, 8.219, 17.55], [6.549, 7.435, 20.398], [0.595, 9.373, 23.258], [2.103, 0.573, 17.546], [6.959, 4.124, 22.965], [2.964, 2.777, 20.948], [1.349, 5.472, 16.966], [5.772, 8.195, 15.862], [6.956, 7.622, 22.972], [3.181, 4.124, 24.366], [9.728, 5.872, 24.727], [8.432, 4.122, 24.354], [0.305, 2.348, 21.196], [1.698, 1.309, 13.424], [4.478, 5.875, 24.742], [5.173, -0.004, 12.786], [2.036, 5.875, 24.786], [4.305, 4.316, 20.561], [2.24, 3.499, 14.628], [5.844, 5.663, 21.147], [4.48, 9.377, 24.736], [5.842, 5.872, 23.263], [7.59, 3.714, 18.235], [4.229, 3.574, 16.182], [2.914, 7.832, 20.877], [9.517, 3.822, 15.301], [8.106, 3.713, 20.463], [9.947, 7.253, 18.026], [9.097, 5.114, 17.217], [0.719, 9.108, 21.178], [3.42, 1.649, 18.56], [0.932, 0.558, 19.12], [7.085, 1.807, 12.204], [1.628, 7.602, 19.168], [1.377, 7.59, 17.052], [0.871, 1.884, 16.546], [3.998, 2.335, 14.464], [5.6, 0.654, 19.162], [0.416, 2.535, 14.695], [3.19, 9.312, 17.472], [7.621, 3.562, 13.545], [7.53, 5.735, 15.35], [8.594, 8.717, 15.276], [4.529, 7.472, 19.609], [5.908, 2.145, 14.929], [8.31, 6.476, 20.191], [3.442, 1.033, 15.739], [5.89, 2.402, 17.505]]}, "run_times": ["melt and quench of 2 cells with the learned potential PET-MAD, 64 runs (170 atoms): 2,102 to 7,234 s each on 4 vCPUs (AMD EPYC, Intel Xeon).", "r²SCAN relaxation, 128 runs (170 atoms): 391 to 4,549 s each on 16 vCPUs (AMD EPYC, Intel Xeon).", "HSE06 single point, 4 runs (170 atoms): 601 to 2,364 s each on 16 vCPUs (AMD EPYC, Intel Xeon)."]}